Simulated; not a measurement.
{"title": "The residual resistivity of Ta2N (anti-CdI2 type) with C on sites of N, 3.0 for each 100 of all its sites, which is 9% of its N sites", "composition, at.%": {"Ta": 66.7, "N": 30.3, "C": 3.0}, "the perfect crystal": "Ta2N (anti-CdI2 type), P-3m1 (164)", "series": ["The residual resistivity of Ta2N (anti-CdI2 type) with C on sites of N", "The residual resistivity of Ta2N (anti-CdI2 type) with defects, about 3 for each 100 of all the crystal's sites", "The residual resistivity of nitrides with C on sites of N, about 3 for each 100 of all the crystal's sites"], "method": "The Kubo–Greenwood formula, summed by our own script on the levels and velocities of plane-wave PAW DFT in VASP 6.6.1, in r²SCAN, PBEsol and LDA, all on structures that PBEsol relaxed at 520 eV on 2×2×2 k-points. Each method has one self-consistent run on each cell, on 8 other inequivalent k-points, at 400 eV, with a Gaussian smearing of 0.1 eV and the PBE PAW datasets C, N and Ta. The runs have no spin, and no moments were tried. A periodic cell conducts perfectly by itself, so each one's conductivity, as a mean over directions, was summed with an added scattering rate η of 0.1 to 0.5 eV (a Lorentzian's half width), and fitted to 1/(ρ + aη) + cη. The result is the cells' mean ρ, and the extrapolation is our own. The atoms are at rest, so it leaves out phonons, as well as grain boundaries, surfaces, spin–orbit coupling and localisation beyond the cell.", "structures found by": "Three supercells of different shapes each had 132 Ta and 66 N sites. In each, 6 random N atoms were replaced by C. Each cell was shaken and relaxed on the learned potential PET-MAD, and PBEsol then relaxed its atoms and its cell. The disorder is frozen in, and wasn't annealed. We didn't calculate whether the crystal would hold so much, or would hold it in this form, so a real film may instead have other defects, clusters or a second phase.", "our tests": "We compared about 680 of our results with about 3 defects for each 100 sites, in PBEsol, with the dilute limit by another method and program, which they needn't match exactly. In hosts with ample carriers, about 530 defects with no spin gave a median of 0.99 times that limit, with four fifths between 0.78 and 1.22 times, and all between 0.3 and 2.5. Another 70 weak scatterers, whose limit is under 5 µΩ·cm, gave 0.8 to 2.3 times, and 34 that were run with spin 0.2 to 1.9. In semimetals and other hosts with few carriers, 46 gave 0.1 to 3.3 times. That leaves out the cases that we call unresolved and ten whose guests lay in another place, and no larger amount was compared. The functionals share these errors, so their spread is no bound on them.", "lab check": "This method narrowly passed its lab check on crystals. r²SCAN (or PBEsol, for three with moments) was off by a factor of 1.32 on average, where our limit for passing is 1.35, against the measured residual resistivities of 21 crystals with 2 to 26% of vacancies or solutes. It gave 0.6 to 1.3 times the measured value, but 3.5 times for one nitride whose perfect crystal is unstable. It put in the right order all ten pairs that differ only in amount, and whose measured values differ by over 20%. None had interstitials or exchanged atoms, and none was of NiAl, TiN, Ru, Mo, Rh or Ir.", "doubts": ["Some of these results are doubtful; see the notes after them."], "the methods' range, as % of their mean": 3, "each element's rough share of the states at the Fermi level within the atoms' spheres, in r²SCAN, %": {"Ta": 95, "N": 5, "C": 0}, "the first cell": {"vectors, Å": [[6.169, -5.331, 9.632], [9.248, 10.68, 0.014], [-7.707, 8.023, 9.647]], "atoms, Å": [["C", -1.54, 2.68, 4.82], ["C", 7.71, 8.01, 4.83], ["C", 6.16, 10.69, 4.83], ["C", 4.62, 13.36, 4.84], ["C", 12.34, 5.35, 9.64], ["C", 9.25, 10.68, 4.83], ["N", -1.54, 2.69, 19.28], ["N", -1.54, 2.69, 9.65], ["N", -1.54, 2.69, 14.46], ["N", -3.08, 5.36, 9.65], ["N", -3.07, 5.36, 14.46], ["N", -4.62, 8.03, 9.65], ["N", 4.63, -2.66, 9.63], ["N", 3.08, 0.0, 4.82], ["N", 3.09, 0.01, 9.64], ["N", 3.08, 0.01, 14.46], ["N", 1.54, 2.67, 4.82], ["N", 1.54, 2.68, 9.64], ["N", 1.54, 2.69, 14.46], ["N", -0.01, 5.34, 4.83], ["N", 0.0, 5.35, 9.65], ["N", 0.01, 5.36, 14.46], ["N", -1.54, 8.02, 9.65], ["N", -1.54, 8.03, 14.47], ["N", -3.08, 10.7, 9.65], ["N", 7.72, -2.66, 9.63], ["N", 6.17, 0.01, 9.64], ["N", 4.63, 2.67, 4.82], ["N", 4.63, 2.68, 9.64], ["N", 4.62, 2.69, 14.46], ["N", 3.08, 5.34, 4.83], ["N", 3.08, 5.35, 9.64], ["N", 3.08, 5.36, 14.46], ["N", 1.54, 8.02, 4.83], ["N", 1.54, 8.02, 9.65], ["N", 1.54, 8.03, 14.47], ["N", 0.0, 10.69, 9.65], ["N", -1.54, 13.36, 9.65], ["N", 9.26, 0.01, 9.64], ["N", 0.0, 10.7, 14.47], ["N", 7.71, 2.68, 9.64], ["N", 6.17, 5.35, 4.83], ["N", 6.16, 5.35, 9.65], ["N", 6.16, 5.36, 14.46], ["N", 4.63, 8.02, 4.83], ["N", 4.62, 8.02, 9.65], ["N", 4.62, 8.03, 14.47], ["N", 3.08, 10.69, 4.83], ["N", 3.08, 10.69, 9.65], ["N", 3.08, 10.7, 14.47], ["N", 1.54, 13.36, 9.65], ["N", 0.0, 16.03, 9.65], ["N", 10.79, 2.68, 9.64], ["N", 9.25, 5.35, 4.83], ["N", 9.25, 5.35, 9.64], ["N", 7.7, 8.02, 9.65], ["N", 7.71, 8.03, 14.47], ["N", 6.16, 10.69, 9.66], ["N", 6.17, 10.7, 14.47], ["N", 4.62, 13.36, 9.66], ["N", 4.63, 13.37, 14.47], ["N", 3.09, 16.03, 9.66], ["N", 10.79, 8.02, 4.83], ["N", 10.8, 8.02, 9.65], ["N", 9.25, 10.69, 9.65], ["N", 9.25, 10.7, 14.47], ["Ta", 0.0, 1.78, 1.22], ["Ta", 1.56, 0.9, 3.59], ["Ta", -1.55, 4.46, 6.05], ["Ta", 0.0, 3.58, 8.42], ["Ta", -1.54, 4.46, 10.87], ["Ta", 0.01, 3.58, 13.24], ["Ta", -1.53, 4.46, 15.68], ["Ta", 0.01, 3.59, 18.06], ["Ta", -3.08, 7.13, 10.87], ["Ta", -1.53, 6.25, 13.24], ["Ta", 4.63, -0.89, 6.04], ["Ta", 6.18, -1.76, 8.41], ["Ta", -4.62, 9.8, 10.87], ["Ta", 4.64, 0.9, 3.6], ["Ta", 4.63, -0.88, 10.85], ["Ta", 0.01, 3.57, 3.6], ["Ta", 3.09, 1.78, 6.05], ["Ta", 4.63, 0.91, 8.42], ["Ta", 3.08, 1.79, 10.87], ["Ta", 4.63, 0.92, 13.24], ["Ta", 3.08, 1.8, 15.68], ["Ta", -1.54, 6.25, 8.42], ["Ta", 1.54, 4.45, 6.05], ["Ta", 3.08, 3.57, 8.42], ["Ta", 1.54, 4.46, 10.87], ["Ta", 3.09, 3.58, 13.24], ["Ta", 1.54, 4.46, 15.69], ["Ta", -3.08, 8.92, 8.42], ["Ta", -0.01, 7.13, 6.05], ["Ta", 1.54, 6.25, 8.42], ["Ta", 0.0, 7.12, 10.87], ["Ta", 1.55, 6.25, 13.24], ["Ta", 0.0, 7.13, 15.69], ["Ta", 1.55, 6.26, 18.06], ["Ta", -1.54, 9.79, 10.87], ["Ta", 0.01, 8.92, 13.24], ["Ta", 6.17, 1.78, 6.05], ["Ta", 7.71, 0.91, 8.42], ["Ta", 4.62, 4.44, 1.23], ["Ta", 6.17, 3.56, 3.6], ["Ta", 7.72, -0.88, 10.86], ["Ta", 3.09, 3.57, 3.6], ["Ta", 6.17, 1.79, 10.86], ["Ta", 1.54, 6.24, 3.6], ["Ta", 4.62, 4.45, 6.05], ["Ta", 6.17, 3.58, 8.42], ["Ta", 4.62, 4.45, 10.87], ["Ta", 6.17, 3.58, 13.24], ["Ta", 4.62, 4.46, 15.69], ["Ta", 0.0, 8.92, 8.42], ["Ta", 3.07, 7.12, 6.05], ["Ta", 4.62, 6.24, 8.42], ["Ta", 3.08, 7.12, 10.87], ["Ta", 4.63, 6.25, 13.24], ["Ta", 3.08, 7.13, 15.69], ["Ta", -1.54, 11.59, 8.43], ["Ta", 1.53, 9.79, 6.05], ["Ta", 3.08, 8.91, 8.43], ["Ta", 1.54, 9.79, 10.88], ["Ta", 3.09, 8.92, 13.24], ["Ta", 1.54, 9.8, 15.69], ["Ta", 3.09, 8.93, 18.06], ["Ta", 0.0, 12.46, 10.87], ["Ta", 1.55, 11.59, 13.25], ["Ta", 6.16, 7.11, 1.23], ["Ta", 7.72, 6.23, 3.6], ["Ta", 9.25, 1.78, 10.87], ["Ta", 4.63, 6.24, 3.6], ["Ta", 7.71, 4.45, 6.05], ["Ta", 9.25, 3.57, 8.42], ["Ta", 7.7, 4.46, 10.87], ["Ta", 3.08, 8.91, 3.61], ["Ta", 6.16, 7.12, 6.05], ["Ta", 7.7, 6.24, 8.43], ["Ta", 6.16, 7.13, 10.87], ["Ta", 7.7, 6.25, 13.24], ["Ta", 6.16, 7.13, 15.69], ["Ta", 1.54, 11.58, 8.43], ["Ta", 4.61, 9.79, 6.06], ["Ta", 6.16, 8.91, 8.44], ["Ta", 4.62, 9.8, 10.87], ["Ta", 6.16, 8.92, 13.24], ["Ta", 4.62, 9.8, 15.69], ["Ta", 0.01, 14.25, 8.43], ["Ta", 3.07, 12.47, 6.06], ["Ta", 4.62, 11.58, 8.44], ["Ta", 3.08, 12.47, 10.88], ["Ta", 4.63, 11.59, 13.25], ["Ta", 3.08, 12.47, 15.69], ["Ta", 12.34, 3.57, 8.42], ["Ta", 1.54, 15.13, 10.87], ["Ta", 3.1, 14.25, 13.25], ["Ta", 7.71, 9.78, 1.22], ["Ta", 9.26, 8.9, 3.61], ["Ta", 10.79, 4.46, 10.86], ["Ta", 6.17, 8.9, 3.6], ["Ta", 9.25, 7.12, 6.05], ["Ta", 10.8, 6.24, 8.42], ["Ta", 9.24, 7.13, 10.86], ["Ta", 4.62, 11.58, 3.61], ["Ta", 7.71, 9.79, 6.07], ["Ta", 9.25, 8.91, 8.44], ["Ta", 7.69, 9.8, 10.87], ["Ta", 9.24, 8.93, 13.24], ["Ta", 7.7, 9.81, 15.69], ["Ta", 3.09, 14.26, 8.43], ["Ta", 6.16, 12.47, 6.07], ["Ta", 7.71, 11.59, 8.45], ["Ta", 6.16, 12.47, 10.88], ["Ta", 7.71, 11.59, 13.25], ["Ta", 6.17, 12.47, 15.69], ["Ta", 7.72, 11.59, 18.07], ["Ta", 4.61, 15.14, 6.07], ["Ta", -3.08, 3.58, 8.43], ["Ta", 4.62, 15.14, 10.88], ["Ta", 6.17, 14.26, 13.25], ["Ta", 12.34, 7.12, 6.05], ["Ta", 13.89, 6.24, 8.42], ["Ta", -6.16, 7.13, 10.86], ["Ta", -4.61, 6.25, 13.24], ["Ta", 12.33, 7.13, 10.86], ["Ta", 7.71, 11.58, 3.61], ["Ta", 1.55, -0.89, 6.05], ["Ta", 3.1, -1.77, 8.42], ["Ta", 10.78, 9.81, 10.87], ["Ta", 3.09, -1.75, 13.23], ["Ta", 0.0, 1.79, 6.05], ["Ta", 1.55, 0.9, 8.42], ["Ta", 0.0, 1.79, 10.87], ["Ta", 1.54, 0.92, 13.23], ["Ta", 0.0, 1.8, 15.69], ["Ta", -4.62, 6.25, 8.43]]}, "notes_on_the_results": {"doubts": ["In r²SCAN, PBEsol and LDA a higher range of η moves the value by over 20%.", "The perfect crystal should give zero, but gives 1.1 µΩ·cm in r²SCAN, 1.0 µΩ·cm in PBEsol and 1.0 µΩ·cm in LDA, as the fit can take low transitions between a crystal's own bands for scattering. So the method may not resolve this value, which could be much too high.", "Spin–orbit coupling, which these values lack, could matter for so weak a scatterer, as the cells have 5d atoms. We haven't sized it here, but in our other runs it raised some such defects' resistivities in other hosts by half or more."]}, "run_times": ["relaxations with the learned potential PET-MAD, and not DFT, 4 runs (198 atoms): 35 to 52 s each on 4 vCPUs (AMD EPYC, Intel Xeon).", "PBEsol relaxation, in VASP, 4 runs (198 atoms): 1,108 to 2,072 s each on 32 vCPUs (AMD EPYC, Intel Xeon).", "r²SCAN single point with optical matrix elements, in VASP, 6 runs (198 atoms): 1,182 to 2,689 s each on 32 vCPUs (AMD EPYC, Intel Xeon).", "PBEsol single point with optical matrix elements, in VASP, 6 runs (198 atoms): 949 to 1,880 s each on 32 vCPUs (AMD EPYC, Intel Xeon).", "LDA single point with optical matrix elements, in VASP, 6 runs (198 atoms): 978 to 1,419 s each on 32 vCPUs (AMD EPYC, Intel Xeon)."]}